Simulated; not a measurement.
{"material": "amorphous Si₆₆C₃₄ at 2.531 g/cm³", "family": "covalent amorphous films", "design": {"base": "Si", "second": "C", "second_percent": 34, "third": null, "third_percent": 0, "fourth": null, "fourth_percent": 0, "packing": 102}, "nominal_atomic_percent": {"C": 34.0, "Si": 66.0}, "method": "One cell of this glass, which learned potentials quenched from the melt and DFT then relaxed. One cell's values scatter about the glass's. Springs hindered gas molecules from forming while it was hot, and where there is Si they also hinder any O from bonding to C or H. The density is an input. So fast a quench leaves far more dangling bonds than a real film has, and the composition may really crystallise or unmix. VASP then calculated the cells in r²SCAN+rVV10 at one k-point, without spin. A learned potential proposes how the ions follow a strain or a field, and directions in which it slides are pinned. That can leave one cell's modulus a fifth too high. The moduli are Voigt's averages, an upper bound. Neighbours are counted within 0.4 Å of the sum of their covalent radii but not across four-membered rings, and their means are over the atoms other than hydrogen. The mean bond length averages each kind of bond's median, and leaves out bonds to hydrogen. The formation energy is from the elements' crystals and molecules, with no correction. The electrons' responses are plain r²SCAN's. The spectrum is of independent electrons on a finer mesh, with the empty bands raised by HSE06's shift. The index is at 633 nm, from ε∞ in a finite field, with that spectrum's dispersion.", "check_against_measurements": {"summary": "Against measurements on deposited films, at their measured densities, this method's mean error, and its root-mean-square error in a change, were: Young's modulus 15% high and 31% (9 cases, and 4 with no value); index 31% high and 76% (10 cases, and 7 with no value); dielectric constant κ 4% low and 23% (13 cases, and 1 with no value). Over amorphous materials of all sorts, they were 1% high and 2% for 50 bond lengths, and 1% high and 13% for 53 coordination numbers. The index did no better than predicting no change. No formation energy or thermal conductivity was compared.", "properties": {"Young's modulus": {"bar": "missed, with an error in a change of 31%, against a bar of 22% and 143% for predicting no change", "least_change_taken_as_resolved": "37%"}, "dielectric constant κ": {"bar": "missed, with an error in a change of 23%, against a bar of 15% and 40% for predicting no change", "least_change_taken_as_resolved": "27%"}, "mean bond length": {"bar": "missed, with an error in a change of 2.7% among films, against a bar of 2% and 22% for predicting no change", "least_change_taken_as_resolved": "4%"}, "mean coordination number": {"bar": "missed, with an error in a change of 13% (15% among films), against a bar of 10% and 69% for predicting no change", "least_change_taken_as_resolved": "17%"}}, "failed": {"refractive index": "an error in a change of 76%, against a bar of 3.5% and 18% for predicting no change"}}, "atoms_in_the_cell": {"C": 34, "Si": 66}, "density_g_per_cm3": 2.531, "youngs_modulus_gpa": 179.607, "mean_coordination": 3.9, "mean_bond_length_angstrom": 2.08, "formation_energy_ev_per_atom": 0.25, "pressure_gpa": -6.8, "bulk_modulus_gpa": 93.428, "shear_modulus_gpa": 76.131, "hse06_gap_between_levels_at_gamma_ev": 0.644, "failures": ["It gave no response to a field. Its ε∞ was very uneven or far too large, as a level in the gap can make it, and is left out."], "structure_from_the_learned_potential": {"cubic_cell_side_angstrom": 11.406, "positions_angstrom": {"C": [[9.575, 1.049, 3.126], [2.757, 0.455, 1.047], [4.515, 0.843, 5.906], [10.836, 2.497, 0.057], [2.594, 4.906, 3.078], [6.885, 1.999, 9.409], [8.131, 3.777, 0.221], [1.373, 0.404, 5.942], [9.773, 4.114, 3.921], [5.537, 1.606, 0.495], [2.417, 3.384, 5.445], [6.467, 0.097, 3.365], [2.607, 3.498, 0.5], [3.96, 2.157, 3.096], [6.212, 10.484, 9.869], [10.923, 8.123, 1.09], [9.126, 11.032, 9.215], [2.089, 9.06, 1.245], [3.51, 10.405, 3.727], [5.184, 10.048, 1.09], [9.588, 3.055, 8.751], [0.8, 2.42, 2.753], [10.015, 5.9, 10.341], [0.336, 9.532, 3.956], [11.145, 11.14, 1.414], [8.04, 8.671, 0.042], [3.061, 9.804, 10.09], [1.521, 6.833, 10.693], [11.359, 5.201, 1.595], [8.393, 6.386, 1.985], [8.935, 9.455, 2.873], [4.681, 7.657, 10.776], [3.862, 1.048, 9.522], [8.037, 0.524, 0.477]], "Si": [[3.632, 4.884, 4.689], [2.322, 3.062, 3.595], [4.194, 9.024, 4.901], [10.311, 10.599, 3.029], [0.822, 6.4, 5.355], [3.799, 1.988, 1.173], [8.495, 1.456, 8.571], [7.21, 2.238, 11.304], [3.19, 7.188, 7.875], [2.843, 1.738, 6.363], [11.353, 6.529, 0.167], [3.428, 10.257, 1.829], [7.976, 10.477, 10.637], [6.328, 7.977, 4.625], [6.938, 3.144, 4.56], [5.548, 0.832, 10.023], [1.075, 4.27, 6.469], [3.096, 6.996, 5.583], [10.638, 2.449, 3.86], [1.054, 5.957, 3.018], [0.005, 8.665, 5.672], [1.677, 10.893, 4.192], [9.564, 7.989, 7.037], [7.02, 5.726, 8.297], [9.656, 3.83, 10.582], [0.928, 10.351, 7.229], [9.775, 1.026, 1.172], [1.218, 0.657, 2.165], [9.142, 8.18, 1.569], [7.74, 6.704, 6.122], [0.684, 3.45, 1.192], [7.932, 1.117, 4.048], [4.858, 9.558, 10.726], [2.657, 8.168, 11.07], [5.178, 6.322, 0.643], [1.588, 5.913, 9.127], [9.673, 5.087, 2.445], [2.903, 9.549, 8.227], [3.629, 4.789, 1.517], [6.612, 6.786, 2.595], [5.948, 3.293, 8.349], [3.607, 2.523, 8.548], [11.313, 2.716, 7.959], [11.036, 10.849, 9.403], [5.267, 7.36, 8.933], [0.306, 9.702, 0.357], [5.107, 3.72, 3.237], [8.717, 0.567, 6.304], [8.291, 6.874, 10.346], [0.563, 1.642, 10.099], [2.193, 3.647, 10.023], [6.497, 8.75, 1.283], [7.432, 5.431, 0.494], [4.639, 0.547, 4.017], [5.894, 2.075, 6.326], [10.582, 6.188, 8.531], [6.338, 0.215, 1.459], [8.541, 10.033, 7.671], [2.618, 0.208, 10.547], [0.872, 8.284, 2.465], [7.261, 9.724, 3.415], [9.149, 4.499, 7.64], [4.566, 10.467, 6.776], [11.086, 1.395, 5.997], [8.615, 4.573, 5.299], [6.258, 9.608, 8.199]]}}, "structure_relaxed_by_dft": {"cubic_cell_side_angstrom": 11.406, "positions_angstrom": {"C": [[9.556, 1.067, 3.107], [2.789, 0.425, 1.071], [4.514, 0.842, 5.93], [10.853, 2.497, 0.064], [2.603, 4.921, 3.096], [6.876, 2.017, 9.393], [8.173, 3.752, 0.233], [1.372, 0.389, 5.95], [9.814, 4.106, 3.938], [5.539, 1.599, 0.502], [2.393, 3.38, 5.453], [6.446, 0.104, 3.378], [2.609, 3.509, 0.508], [3.954, 2.145, 3.112], [6.211, 10.486, 9.878], [10.902, 8.12, 1.155], [9.096, 11.066, 9.168], [2.054, 9.102, 1.371], [3.503, 10.388, 3.767], [5.264, 9.993, 1.115], [9.606, 3.058, 8.738], [0.819, 2.401, 2.751], [10.063, 5.881, 10.342], [0.255, 9.546, 3.977], [11.115, 11.17, 1.42], [8.179, 8.673, 11.358], [3.052, 9.787, 10.127], [1.509, 6.872, 10.755], [11.361, 5.195, 1.624], [8.405, 6.371, 1.961], [8.808, 9.497, 2.795], [5.257, 7.707, 10.814], [3.858, 0.995, 9.484], [8.043, 0.53, 0.467]], "Si": [[3.615, 4.878, 4.729], [2.324, 3.064, 3.593], [4.171, 9.018, 4.962], [10.237, 10.611, 3.001], [0.845, 6.438, 5.37], [3.81, 1.97, 1.19], [8.485, 1.477, 8.55], [7.21, 2.232, 11.297], [3.32, 7.176, 7.998], [2.823, 1.739, 6.385], [11.344, 6.516, 0.235], [3.482, 10.238, 1.865], [8.004, 10.492, 10.616], [6.276, 7.976, 4.559], [6.92, 3.155, 4.549], [5.542, 0.834, 10.012], [0.917, 4.194, 6.348], [3.126, 6.975, 5.692], [10.656, 2.431, 3.845], [1.052, 5.957, 3.055], [11.362, 8.66, 5.687], [1.655, 10.879, 4.211], [9.523, 7.97, 7.038], [6.978, 5.618, 8.136], [9.693, 3.813, 10.567], [0.914, 10.334, 7.262], [9.767, 1.069, 1.153], [1.227, 0.636, 2.167], [9.108, 8.161, 1.571], [7.728, 6.675, 6.043], [0.692, 3.45, 1.201], [7.926, 1.145, 4.051], [4.826, 9.565, 10.728], [2.265, 8.405, 11.121], [5.212, 6.208, 0.622], [1.629, 5.946, 9.192], [9.654, 5.037, 2.428], [2.892, 9.525, 8.252], [3.607, 4.779, 1.522], [6.618, 6.866, 2.491], [5.892, 3.299, 8.356], [3.543, 2.509, 8.575], [11.334, 2.685, 7.972], [10.996, 10.937, 9.365], [5.542, 7.388, 8.935], [0.164, 9.729, 0.359], [5.085, 3.717, 3.262], [8.766, 0.577, 6.274], [8.392, 6.888, 10.386], [0.583, 1.599, 10.13], [2.191, 3.675, 10.035], [6.431, 8.488, 0.778], [7.454, 5.399, 0.457], [4.619, 0.551, 4.038], [5.834, 2.139, 6.317], [10.632, 6.191, 8.518], [6.358, 0.196, 1.449], [8.543, 10.04, 7.629], [2.616, 0.241, 10.576], [0.82, 8.303, 2.525], [7.254, 9.799, 3.562], [9.17, 4.511, 7.621], [4.537, 10.47, 6.828], [11.101, 1.408, 5.976], [8.624, 4.552, 5.286], [6.285, 9.659, 8.181]]}}, "run_times": ["melt and quenches on learned NEPs in LAMMPS, and an anneal on PET-MAD-S 1.6, 6 runs (100 atoms): 3,334 to 4,359 s each on 4 vCPUs (AMD EPYC, Intel Xeon).", "r²SCAN+rVV10 relaxation in VASP, 6 runs (100 atoms): 315 to 835 s each on 16 vCPUs (AMD EPYC, Intel Xeon).", "r²SCAN response to a field in VASP, 4 runs (100 atoms): 899 to 2,763 s each on 16 vCPUs (AMD EPYC, Intel Xeon).", "r²SCAN+rVV10 force constants in VASP, 4 runs (100 atoms): 303 to 672 s each on 16 vCPUs (AMD EPYC, Intel Xeon).", "r²SCAN+rVV10 elastic constants in VASP, 6 runs (100 atoms): 518 to 1,194 s each on 16 vCPUs (AMD EPYC, Intel Xeon).", "HSE06 levels in VASP, 4 runs (100 atoms): 69 to 124 s each on 16 vCPUs (AMD EPYC, Intel Xeon).", "r²SCAN optical spectrum in VASP, 4 runs (100 atoms): 257 to 617 s each on 16 vCPUs (AMD EPYC, Intel Xeon)."]}